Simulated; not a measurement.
{"formula": "Co2PtTe4", "space_group": "Fd-3m", "property": "plasma frequency and Fermi velocity", "method": {"name": "r²SCAN", "program": "The DFT code and BoltzTraP2 26.3.1", "known_error": "In our tests on 28 metals, its plasma frequencies missed the measured ones by 13% in the median and were mostly too high, most of all in the magnets Fe and FeSn, at 1.7 and 2.6 times the measured."}, "notes": ["BoltzTraP2 interpolated the bands from 35 irreducible k-points. The sums over the Fermi surface are at 300 K, without spin–orbit coupling. The plasma frequency is Drude's, unscreened. All electrons are taken to have one mean free path λ, which isn't calculated. Correlations that make electrons heavier are left out.", "The remaining notes are on the crystal's structure and ground state.", "r²SCAN puts the magnetic metals Cr, Fe and Co too low in energy beside many of their compounds, so this crystal's energy above the hull may be too high."], "structure": {"origin_choice": 2, "cell": {"a": 10.746}, "sites": [["Co", "16c", 0, 0, 0], ["Pt", "8b", 0.375, 0.375, 0.375], ["Te", "32e", 0.2367, 0.2367, 0.2367]], "relaxed_in": "r²SCAN", "starting_structure": "a guess, made by putting other elements into a known structure and scaling its cell"}, "values": {"plasma_frequency_eV": 2.78, "rms_fermi_velocity_1e5_m_per_s": 4.57, "resistivity_times_mean_free_path_1e-16_ohm_m2": 32.8}, "ground_state": {"method": "r²SCAN", "program": "dft", "energy_above_hull_meV_per_atom": 62, "magnetic_order": "none"}, "notes_on_the_results": {"notes": ["On their own k-mesh, these sums have 0.31 states per eV and atom at the Fermi level."]}, "run_times": {"this_property": ["r²SCAN single point with band energies, 2 runs (14 atoms, 6×6×6 k-mesh): 11 s (bands at 16 k-points) and 31 s (bands at 35 k-points) on 4 vCPUs.", "r²SCAN single point with band energies (14 atoms, 6×6×6 k-mesh, bands at 320 k-points): 20 s on 16 vCPUs (AMD EPYC).", "BoltzTraP2, band interpolation and Boltzmann transport, 2 runs (14 atoms): 5 s (6 bands, 16 irreducible k-points) and 5 s (5 bands, 35 irreducible k-points) on 4 vCPUs (AMD EPYC).", "Together these used 8.8 vCPU-minutes."]}}